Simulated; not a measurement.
{"step": "SiClCH3* → SiCH3* + Cl*", "face": "Mo₃Si(110)", "about": "Part of a network of reactions for the thermal atomic layer deposition of Mo3Si on itself. The slab was cut from the crystal at rev-vdW-DF2's lattice (a = 4.891 Å), and is 6.7 Å thick, with its lowest 44% of atoms held and Si outermost. In rev-vdW-DF2 it had the lowest surface energy of 15 endings of 5 low-index faces that aren't polar, each in its smallest cell, at chemical potentials midway between those of the film's equilibria with its two neighbouring solids. In rev-vdW-DF2's tests of this slab with Cl, CO and an adatom, a finer k-mesh than the energies' moved an energy of adsorption by up to 0.008 eV (0.5%), a wider cell (where the site was the same) by 0.005 eV (0.3%), and more held layers by 0.05 eV (3.1%), where the percentages are of those energies' mean size.", "method": "Plane-wave PAW DFT in our DFT code. rev-vdW-DF2 made the structures and vibrations, from starts that learned potentials proposed, and r²SCAN+rVV10, optB88-vdW and RPBE are single points on those structures. optB88-vdW is close kin to rev-vdW-DF2, so their agreement shows little, and RPBE has no dispersion, so it binds large fragments too weakly. A star marks what is adsorbed. Each fragment is alone in its cell on a clean face, where a film that grows is crowded and rough. Energies are electronic, with no zero-point energy unless they say so. The slab is Mo48Si24, with its lowest 32 atoms held, in a cell of 1.35 nm² by 25 Å, with a dipole correction. Its k-mesh is 2×2 shifted for structures and 3×3 shifted for energies, which are extrapolated from a Gaussian smearing of 0.2 eV. Each energy had a search for lower electronic states. rev-vdW-DF2's also tested for a magnet, and the other methods have spin only where it found one. Wavenumbers are with the slab held still, so by the reduced mass the stretch of a bond to one of its atoms is too low, by up to about half where that atom is much the lighter. Reactants and products are each at their lowest found, and apart, from runs that aren't among those timed here. Atoms count as bonded within 1.22 times the sum of their covalent radii plus 0.1 Å, and hollows of different stacking aren't told apart.", "search": "The learned potential PET-MAD began 18 scans and 40 guesses with the bonds half made, and refined the lowest, which it also tried at 24 other places. Another learned potential climbed from 32 copies of the lowest tops. DFT tried 4 of the lowest paths, and a lower one may exist. Moves between sites and conformers are taken to be faster than the step. One calculator jumped between all these structures, which is the likely cause of any warning on its trajectory's energy.", "known_errors": ["Against 15 barriers of small molecules on Ru, Rh, Ir and NiAl, derived from measurements (three are those of functionals that match molecular beams, one of them RPBE), the mean absolute error was 0.41 eV (46% of the mean size) in rev-vdW-DF2, 0.50 (55%) in r²SCAN+rVV10, 0.35 (39%) in optB88-vdW and 0.16 (18%) in RPBE. On average rev-vdW-DF2 put the 7 from the gas 0.56 eV (77%) too low, the 5 splittings on the surface 0.29 eV (31%) too low and the 3 recombinations 0.28 eV (22%) too high. In rev-vdW-DF2, 29 differences between them of over 0.2 eV (0.87 on average) were 58% off, and 86% had the right sign. So rev-vdW-DF2 missed our pass mark (0.2 eV and 25%, with differences under 50% off and 85% right in sign). RPBE met it. Trends between faces are barely tested. No measured case had a halogen, a precursor or a large ligand, or was on Mo or a silicide.", "A random 162 steps were searched again on PET-MAD alone, about three times as hard and from another seed. In rev-vdW-DF2 its top was over 0.1 eV lower (about 14% of a typical barrier) in 24, and that much higher in 11. Only 10 of the lower ones were converged saddles that lead to the products, and those were at most 0.5 eV lower.", "As a test of the program alone, VASP made r²SCAN+rVV10 single points on the same structures for 1099 steps of smaller fragments without spin. Its barriers differed from our DFT code's by a mean 0.004 eV (0.6% of their mean size), and by at most 0.03."], "outcome": "The top is a saddle that was converged on DFT's forces, with a negative curvature along its mode. DFT relaxations from its two sides gave the structures before and after it. Those could stop at 0.05 eV/Å, so either may be a shelf and no true minimum.", "top_above_the_reactants_eV": {"rev-vdW-DF2": 0.31, "r²SCAN+rVV10": 0.39, "optB88-vdW": 0.31, "RPBE": 0.34, "range": "0.08 eV, 24% of their mean size (0.08 eV without RPBE)"}, "reaction_energy_eV": {"rev-vdW-DF2": 0.0, "r²SCAN+rVV10": -0.03, "optB88-vdW": 0.05, "RPBE": -0.03, "range": "0.08 eV, of values near zero (0.08 eV without RPBE)", "signs": "too near zero to tell"}, "rates": {"about": "By transition-state theory, at kT/h over the highest in free energy of the top and the two sides, with no tunnelling, diffusion or count of equivalent paths. Where two fragments meet, a constant is per site, and is to be multiplied by both coverages. The adsorbate's atoms vibrate harmonically on a rigid slab, with imaginary modes and those under 50 cm⁻¹ raised to that, which understates the entropy of what is loosely bound.", "°C": [200, 300, 400], "forward": {"rev-vdW-DF2_zero_point_change_to_the_top_eV": -0.02, "rev-vdW-DF2_prefactor_over_the_top_at_300_°C_per_s": "1.3e+13", "log10_rate_constant_per_s": {"rev-vdW-DF2": [10.0, 10.6, 11.0], "r²SCAN+rVV10": [9.2, 9.9, 10.4], "optB88-vdW": [10.0, 10.6, 11.0], "RPBE": [9.7, 10.3, 10.8], "range": [0.8, 0.7, 0.6], "range_without_RPBE": [0.8, 0.7, 0.6]}}, "backward": {"rev-vdW-DF2_zero_point_change_to_the_top_eV": -0.01, "rev-vdW-DF2_prefactor_over_the_top_at_300_°C_per_s": "3.0e+12", "log10_rate_constant_per_s": {"rev-vdW-DF2": [9.3, 9.9, 10.3], "r²SCAN+rVV10": [8.1, 8.9, 9.4], "optB88-vdW": [9.8, 10.3, 10.6], "RPBE": [8.6, 9.3, 9.8], "range": [1.7, 1.4, 1.2], "range_without_RPBE": [1.7, 1.4, 1.2]}}}, "in_rev-vdW-DF2": {"apart": {"SiClCH3*": "Si to 1 Mo and 1 Si; Cl to 1 Mo", "SiCH3*": "Si to 2 Mo and 2 Si", "Cl*": "Cl to 1 Mo and 1 Si"}, "along_the_path": {"before": {"eV_against_the_top_on_the_structures_mesh": -0.31, "parting_Si5–Cl6_Å": 2.23, "bonded": "Si to 1 Mo and 1 Si; Cl to 1 Mo"}, "top": {"eV_against_the_top_on_the_structures_mesh": 0.0, "parting_Si5–Cl6_Å": 2.85, "bonded": "Si to 2 Mo and 1 Si; Cl to 1 Mo"}, "after": {"eV_against_the_top_on_the_structures_mesh": -0.33, "parting_Si5–Cl6_Å": 3.96, "bonded": "Si to 2 Mo and 2 Si; Cl to 1 Mo"}}, "at_the_top": {"bonds_to_the_slab_Å": {"Si5–Si(s)": [2.37], "Si5–Mo(s)": [2.4, 3.02], "Cl6–Mo(s)": [2.53]}, "own_bonds_Å": {"C1–H2": 1.1, "C1–H3": 1.1, "C1–H4": 1.1, "C1–Si5": 1.88}, "bader_charge_e": -0.39, "bader_charges_e": {"C1": -0.72, "H2": 0.04, "H3": 0.05, "H4": 0.04, "Si5": 0.8, "Cl6": -0.6}, "work_function_eV": {"clean": 4.7, "with_it": 4.59}, "d_band_centre_of_the_bonded_atoms_when_clean_eV": -0.28, "largest_move_of_a_slab_atom_Å": 0.17, "wavenumbers_cm-1": "148i 63 79 89 101 132 216 225 273 702 740 759 1213 1387 1395 2947 3031 3043", "structure_Å": "C1 0.00 0.00 3.28; H2 -0.96 0.53 3.32; H3 0.79 0.64 3.68; H4 -0.07 -0.91 3.88; Si5 0.38 -0.45 1.50; Cl6 3.10 -1.10 2.06; Mo(s) 0.16 -1.66 -0.57; Mo(s) -0.65 1.46 -0.60; Si(s) 1.76 0.73 -0.03; Mo(s) 3.35 -1.32 -0.45"}}, "run_times": ["a search for a fragment's poses with the learned potential PET-MAD (78 atoms): 406 s on 16 vCPUs (AMD EPYC).", "a search for a step's saddles with the learned potential PET-MAD (78 atoms): 904 s on 16 vCPUs (AMD EPYC).", "rev-vdW-DF2 search for a saddle and its ends in our DFT code, with the learned potential PET-MAD choosing the steps, 2 runs (78 atoms): 507 to 1,153 s each on 16 vCPUs (AMD EPYC, Intel Xeon).", "rev-vdW-DF2 relaxation of a slab in our DFT code (72 atoms): 31 s on 16 vCPUs (AMD EPYC).", "rev-vdW-DF2 single point on a slab in our DFT code, with a search for lower electronic states, 3 runs (72 to 78 atoms): 15 to 480 s each on 16 vCPUs (AMD EPYC).", "r²SCAN+rVV10 single point on a slab in our DFT code, with a search for lower electronic states, 2 runs (72 to 78 atoms): 108 to 362 s each on 16 vCPUs (AMD EPYC).", "optB88-vdW single point on a slab in our DFT code, with a search for lower electronic states, 2 runs (72 to 78 atoms): 43 to 122 s each on 16 vCPUs (AMD EPYC).", "RPBE single point on a slab in our DFT code, with a search for lower electronic states, 2 runs (72 to 78 atoms): 35 to 76 s each on 16 vCPUs (AMD EPYC).", "searches for saddles and their ends with a learned potential, and not DFT (78 atoms): 19 s on one shared H100.", "rev-vdW-DF2 force constants of an adsorbate by finite differences in our DFT code (78 atoms): 729 s on 16 vCPUs (AMD EPYC)."]}